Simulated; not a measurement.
{"formula": "YGaO3", "space_group": "R-3c", "property": "spin–orbit splittings at the band edges", "method": {"name": "r²SCAN with spin–orbit coupling", "program": "dft", "known_error": "In our tests on 11 semiconductors with no atom heavier than tellurium, r²SCAN's split-off energies were typically 5% under the measured ones (in Carrier and Wei, arXiv:cond-mat/0403409), while its gaps are usually too narrow, and its spin splittings have had only one test against measurement (Sakano et al., arXiv:1205.3005)."}, "notes": ["The bands, and so the gap, were made self-consistent with spin–orbit coupling, with no atom moved.", "The crystal has an inversion, which with time reversal keeps every level twofold, so no band's spins are split.", "Coordinates of k are in the reciprocal axes of the conventional cell.", "The remaining notes are on the crystal's structure and ground state.", "Another structure of this formula, one from the Materials Project in space group P6_3cm, lies 54 meV per atom below the crystal.", "The gap in r²SCAN is typically 20 to 30% too narrow, by our tests."], "caution": "The crystal's structure or ground state is in some doubt; see the notes after the results.", "structure": {"cell": {"a": 5.425, "c": 12.893}, "sites": [["Y", "6a", 0, 0, 0.25], ["Ga", "6b", 0, 0, 0], ["O", "18e", 0.4085, 0, 0.25]], "relaxed_in": "r²SCAN", "starting_structure": "a calculated one from the Open Quantum Materials Database"}, "values": {"r²SCAN_gap_without_the_coupling_eV": 4.94, "r²SCAN_gap_with_the_coupling_eV": 4.94, "valence_top_at": "near k = (0.06, 0.06, 0)", "conduction_bottom_at": "Γ", "valence_spin_splitting_meV": 0, "valence_spin_splitting_coefficient_α_eV_Å": 0, "conduction_spin_splitting_meV": 0, "conduction_spin_splitting_coefficient_α_eV_Å": 0}, "ground_state": {"method": "r²SCAN", "program": "dft", "energy_above_hull_meV_per_atom": 92, "magnetic_order": "none"}, "notes_on_the_results": {"notes": ["Without the coupling, the valence edge at Γ has three levels within 129 meV. With it, the second pair of levels there lies 128 meV lower than the first, and the third 131 meV lower. The closest fit to one threefold level has a split-off energy of 4.5 meV. That doesn't count as a value, since unrelated levels can fit so small an energy by chance.", "Without the coupling, the conduction edge isn't a threefold level that lies clear of the other bands, so it gets no split-off energy.", "The remaining notes are on the crystal's structure and ground state.", "Another structure of this formula, one built by analogy in space group Pnma, lies 61 meV per atom below the crystal."]}, "run_times": {"this_property": ["r²SCAN+SOC single point with band energies (10 atoms, 108 k-points, with a search for the band edges over many further k-points): 6 s on 16 vCPUs (AMD EPYC)."]}}